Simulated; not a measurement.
{"formula": "ZrTi4Pd5", "space_group": "P4/mmm", "property": "electric field gradients and quadrupole couplings", "method": {"name": "r²SCAN", "program": "our DFT code", "known_error": "In our tests on 74 crystals, none a known magnet or with a U, 83 quadrupole couplings lay typically 10% from the measured ones, but small ones can be far off, and in four salts with nearly degenerate d orbitals Fe's Mössbauer splittings were mostly 1.6 to 3 times too large."}, "notes": ["The gradients are for atoms at rest. Vzz is the tensor's principal value of largest size. A coupling is the size of eQVzz/h, for the isotope's tabulated quadrupole moment Q (Stone, IAEA, INDC(NDS)-0833, 2021). A site's number counts its element's sites in the structure's order.", "The gradients are those of the magnetic state, whose order, uneven filling of the orbitals or slight distortion can give a site a gradient or an asymmetry that the structure's symmetry forbids. Where it makes a site's atoms differ, the largest is given. An NQR line leaves out the hyperfine field of that order, which would split it.", "The remaining notes are on the crystal's structure and ground state.", "r²SCAN can give a metal moments that are too large, or that the real one lacks, and can choose the wrong order."], "caution": "Some of these results are doubtful; see the notes after them.", "structure": {"cell": {"a": 2.881, "c": 19.254}, "sites": [["Zr", "1a", 0, 0, 0], ["Ti", "2g", 0, 0, 0.2055], ["Ti", "2g", 0, 0, 0.4019], ["Pd", "1d", 0.5, 0.5, 0.5], ["Pd", "2h", 0.5, 0.5, 0.1101], ["Pd", "2h", 0.5, 0.5, 0.3037]], "relaxed_in": "r²SCAN", "starting_structure": "a calculated one from the Alexandria database"}, "values": {"sites": {"Zr": {"Vzz_1e21_V_per_m2": -8.14, "asymmetry": 0.0, "isotope": "91Zr", "quadrupole_coupling_size_MHz": 34.6, "highest_NQR_line_MHz": 10.4}, "Ti1": {"Vzz_1e21_V_per_m2": 0.86, "asymmetry": 0.0, "Vzz_axis": "along c", "isotope": "49Ti", "quadrupole_coupling_size_MHz": 5.15, "highest_NQR_line_MHz": 1.1}, "Ti2": {"Vzz_1e21_V_per_m2": 0.66, "asymmetry": 0.0, "Vzz_axis": "along c", "isotope": "49Ti", "quadrupole_coupling_size_MHz": 3.94, "highest_NQR_line_MHz": 0.845}, "Pd1": {"Vzz_1e21_V_per_m2": -0.84, "asymmetry": 0.0, "isotope": "105Pd", "quadrupole_coupling_size_MHz": 13.5, "highest_NQR_line_MHz": 4.04}, "Pd2": {"Vzz_1e21_V_per_m2": 0.77, "asymmetry": 0.0, "isotope": "105Pd", "quadrupole_coupling_size_MHz": 12.3, "highest_NQR_line_MHz": 3.69}, "Pd3": {"Vzz_1e21_V_per_m2": 0.18, "asymmetry": 0.0, "isotope": "105Pd", "quadrupole_coupling_size_MHz": 2.85, "highest_NQR_line_MHz": 0.854}}}, "ground_state": {"method": "r²SCAN", "program": "our DFT code", "energy_above_hull_meV_per_atom": 70, "magnetic_order": "antiferromagnetic", "kind_of_order_is_decided_in_this_method": false}, "notes_on_the_results": {"notes": ["At Ti1, a coarser mesh of k-points changes the gradient by 7%.", "At Ti2, a coarser mesh of k-points changes the gradient by 13%.", "The gradient at Pd1, Pd2 and Pd3 is what is left of large parts that cancel. In our repeats of gradients over 0.3 × 10²¹ V/m² that passed our other checks, our DFT code's and VASP's sizes differed by over a quarter at 3 of 36 sites of Pd and 12 of 55 of Pt.", "At Zr, Pd1, Pd2 and Pd3, a coarser mesh of k-points may change the gradient by up to a quarter, or by 0.04 × 10²¹ V/m² where it is small.", "The remaining notes are on the crystal's structure and ground state.", "The magnetic order is undecided, since the lowest states are too close to rank with confidence."]}, "run_times": {"this_property": ["Our DFT code, r²SCAN single point with electric field gradients, 2 runs (20 atoms, spin-polarised): 84 s (288 k-points) and 94 s (578 k-points) on 16 vCPUs (Intel Xeon)."]}}